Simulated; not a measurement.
{"material": "amorphous Zr₆₀Hf₂₅Al₁₅ oxide", "family": "amorphous high-κ oxides", "design": {"base": "Zr", "second": "Al", "second_percent": 15, "third": "Hf", "third_percent": 25, "fourth": null, "fourth_percent": 0, "nitrogen": 0}, "nominal_atomic_percent": {"Al": 5.13, "Hf": 8.55, "O": 65.81, "Zr": 20.51}, "method": "One cell of this glass, which learned potentials quenched from the melt and DFT then relaxed. One cell's values scatter about the glass's. Springs kept the hot anions from pairing. So fast a quench leaves more disorder than a real glass has, and the composition may really crystallise or unmix. VASP then calculated the cells in r²SCAN+rVV10 at one k-point, without spin. A cell counts as relaxed if no force is over 0.15 eV/Å. A learned potential proposes how the ions follow a strain or a field, and directions in which it slides are pinned. That can leave one cell's modulus a fifth too high. The moduli are Voigt's averages, an upper bound. Neighbours are counted within 1.32 times the cation's usual distance to its three nearest anions, and their means are over the cations. The mean bond length averages each kind of bond's median. The formation energy is from the elements' crystals and molecules, whose runs had their own cutoff and k-meshes, with no correction. The electrons' responses are plain r²SCAN's. The spectrum is of independent electrons on a finer mesh, with the empty bands raised by HSE06's shift. Tauc's line is fitted where α is 30,000 to 200,000 per cm, and no gap is given where it ends well below the cells' lowest transitions. The index is at 633 nm, from ε∞ in a finite field, with that spectrum's dispersion.", "check_against_measurements": {"summary": "Against measurements on dense films and bulk glasses of oxides and oxynitrides, this method's mean error, and its root-mean-square error in a change, were: density 1% low and 5% (45 cases); Young's modulus 18% low and 21% (29 cases); index 1% high and 3% (34 cases); dielectric constant κ 3% low and 37% (76 cases); Tauc gap 13% low and 23% (31 cases, and 1 with no value). Over amorphous materials of all sorts, they were 1% high and 2% for 50 bond lengths, and 1% high and 13% for 53 coordination numbers. No formation energy or thermal conductivity was compared.", "properties": {"density": {"bar": "met", "least_change_taken_as_resolved": "12%"}, "Young's modulus": {"bar": "missed, with an error in a change of 21% (23% among films), against a bar of 11% and 64% for predicting no change", "least_change_taken_as_resolved": "26%"}, "refractive index": {"bar": "missed, with an error in a change of 4.1% among films, against a bar of 3.5% and 19% for predicting no change", "least_change_taken_as_resolved": "7%"}, "dielectric constant κ": {"bar": "missed, with an error in a change of 37% (45% among films), against a bar of 15% and 90% for predicting no change", "least_change_taken_as_resolved": "57%"}, "Tauc gap": {"bar": "missed, with an error in a change of 23%, against a bar of 9% and 39% for predicting no change", "least_change_taken_as_resolved": "26%"}, "mean bond length": {"bar": "missed, with an error in a change of 2.7% among films, against a bar of 2% and 22% for predicting no change", "least_change_taken_as_resolved": "4%"}, "mean coordination number": {"bar": "missed, with an error in a change of 13% (15% among films), against a bar of 10% and 69% for predicting no change", "least_change_taken_as_resolved": "17%"}}}, "known_limit": "In the comparison with measurements, five of nine films with much La or Zr had a calculated κ of 1.6 to 1.8 times the measured one, though two of LaLuO₃ had a third too little. So a rise in κ that comes from adding either may not be real.", "atoms_in_the_cell": {"Al": 4, "Hf": 9, "O": 64, "Zr": 20}, "density_g_per_cm3": 6.491, "youngs_modulus_gpa": 157.115, "mean_coordination": 6.242, "mean_bond_length_angstrom": 2.102, "formation_energy_ev_per_atom": -3.638, "bulk_modulus_gpa": 139.969, "shear_modulus_gpa": 59.834, "failures": [], "structure_from_the_learned_potential": {"cubic_cell_side_angstrom": 10.542, "positions_angstrom": {"Al": [[7.331, 0.882, 7.15], [8.124, 8.12, 3.564], [6.334, 5.813, 9.278], [5.099, 1.814, 9.418]], "Hf": [[6.195, 0.193, 1.986], [2.766, 5.99, 10.165], [10.24, 8.319, 9.54], [5.225, 3.783, 1.506], [7.266, 8.391, 6.926], [9.54, 4.511, 9.951], [9.052, 0.644, 4.611], [5.756, 2.679, 4.401], [7.983, 1.202, 9.899]], "O": [[3.577, 10.053, 10.483], [9.18, 4.924, 1.372], [5.987, 5.556, 0.454], [6.802, 3.939, 2.943], [9.827, 7.017, 3.606], [9.768, 8.101, 1.095], [8.404, 5.176, 6.387], [2.836, 4.249, 9.061], [9.924, 1.532, 2.882], [9.186, 3.936, 3.807], [8.886, 1.322, 8.003], [3.532, 5.064, 1.283], [4.535, 0.654, 4.845], [8.11, 0.57, 1.335], [6.877, 2.753, 0.695], [1.017, 4.71, 0.305], [0.81, 7.418, 6.117], [6.566, 2.175, 8.459], [1.606, 0.562, 7.112], [9.032, 7.93, 7.79], [3.139, 6.474, 8.19], [10.236, 6.287, 9.175], [4.605, 3.045, 6.233], [7.374, 6.704, 2.742], [3.875, 1.266, 8.306], [2.757, 8.899, 5.015], [4.243, 2.773, 0.039], [10.014, 2.108, 5.658], [3.183, 5.922, 5.581], [6.539, 9.16, 3.327], [6.299, 4.576, 5.282], [1.24, 1.711, 9.396], [0.463, 4.892, 5.729], [7.238, 1.403, 3.487], [7.83, 7.438, 5.191], [9.362, 2.55, 0.062], [10.52, 10.051, 5.295], [6.317, 7.489, 8.739], [5.384, 4.893, 8.067], [2.047, 3.129, 6.761], [4.105, 9.779, 2.473], [1.395, 9.952, 2.685], [6.66, 10.056, 8.143], [1.882, 7.326, 2.799], [9.201, 9.497, 3.275], [4.31, 4.001, 3.476], [2.059, 2.02, 1.711], [10.304, 3.977, 8.133], [5.312, 8.192, 6.13], [1.402, 7.268, 0.292], [7.776, 4.838, 8.971], [3.757, 9.231, 8.023], [4.548, 7.173, 3.284], [7.759, 10.171, 5.913], [1.299, 8.669, 8.355], [4.056, 7.544, 0.259], [6.324, 8.879, 0.767], [1.303, 4.804, 3.09], [5.932, 0.544, 10.37], [9.207, 10.07, 9.952], [4.913, 1.789, 2.486], [7.141, 2.197, 5.956], [2.123, 1.928, 4.519], [1.059, 9.797, 0.141]], "Zr": [[0.223, 2.109, 7.552], [5.748, 7.229, 1.653], [2.704, 7.899, 6.872], [9.99, 10.202, 1.482], [6.929, 3.92, 7.141], [2.136, 3.026, 0.031], [5.267, 9.188, 9.49], [3.226, 1.476, 6.315], [8.452, 2.845, 2.089], [0.164, 6.278, 1.897], [0.544, 3.452, 4.479], [2.961, 0.954, 3.025], [3.124, 5.641, 3.542], [2.527, 8.809, 1.276], [2.24, 10.412, 8.975], [3.472, 4.594, 7.14], [0.687, 8.538, 4.36], [4.755, 8.99, 4.462], [7.855, 5.385, 4.309], [10.079, 6.02, 7.092]]}}, "structure_relaxed_by_dft": {"cubic_cell_side_angstrom": 10.529, "positions_angstrom": {"Al": [[7.317, 0.874, 7.143], [8.104, 8.117, 3.565], [6.334, 5.799, 9.259], [5.091, 1.825, 9.419]], "Hf": [[6.183, 0.2, 1.979], [2.763, 5.981, 10.147], [10.224, 8.307, 9.52], [5.209, 3.777, 1.516], [7.257, 8.373, 6.925], [9.534, 4.501, 9.934], [9.025, 0.648, 4.612], [5.74, 2.669, 4.399], [7.969, 1.197, 9.881]], "O": [[3.566, 10.042, 10.483], [9.162, 4.945, 1.357], [5.981, 5.537, 0.439], [6.786, 3.94, 2.929], [9.8, 7.005, 3.612], [9.749, 8.093, 1.093], [8.412, 5.158, 6.356], [2.864, 4.231, 9.067], [9.912, 1.525, 2.886], [9.174, 3.926, 3.783], [8.871, 1.324, 7.99], [3.546, 5.096, 1.299], [4.542, 0.657, 4.84], [8.095, 0.57, 1.331], [6.854, 2.742, 0.686], [1.023, 4.706, 0.294], [0.813, 7.403, 6.09], [6.552, 2.166, 8.445], [1.607, 0.54, 7.098], [9.023, 7.912, 7.778], [3.1, 6.453, 8.169], [10.23, 6.278, 9.169], [4.612, 3.032, 6.233], [7.358, 6.708, 2.729], [3.869, 1.254, 8.319], [2.755, 8.912, 5.004], [4.223, 2.761, 0.062], [9.999, 2.114, 5.64], [3.196, 5.924, 5.573], [6.546, 9.171, 3.337], [6.294, 4.563, 5.274], [1.215, 1.691, 9.387], [0.491, 4.848, 5.719], [7.229, 1.406, 3.478], [7.802, 7.431, 5.185], [9.347, 2.549, 0.076], [10.492, 10.041, 5.313], [6.314, 7.476, 8.732], [5.384, 4.883, 8.054], [2.062, 3.102, 6.799], [4.115, 9.78, 2.471], [1.396, 9.954, 2.679], [6.649, 10.04, 8.135], [1.871, 7.333, 2.805], [9.192, 9.484, 3.279], [4.303, 4.002, 3.483], [2.052, 2.056, 1.734], [10.295, 3.967, 8.122], [5.293, 8.173, 6.13], [1.408, 7.268, 0.3], [7.779, 4.837, 8.942], [3.755, 9.211, 8.019], [4.541, 7.177, 3.27], [7.743, 10.148, 5.91], [1.296, 8.649, 8.342], [4.058, 7.54, 0.231], [6.315, 8.87, 0.778], [1.298, 4.81, 3.07], [5.914, 0.544, 10.36], [9.194, 10.059, 9.938], [4.903, 1.797, 2.488], [7.143, 2.179, 5.938], [2.128, 1.93, 4.529], [1.05, 9.78, 0.139]], "Zr": [[0.233, 2.101, 7.526], [5.732, 7.21, 1.633], [2.711, 7.893, 6.846], [9.971, 10.187, 1.478], [6.931, 3.909, 7.118], [2.12, 3.011, 0.022], [5.255, 9.179, 9.48], [3.234, 1.464, 6.324], [8.432, 2.834, 2.078], [0.157, 6.278, 1.892], [0.548, 3.431, 4.431], [2.955, 0.961, 3.023], [3.119, 5.649, 3.535], [2.524, 8.8, 1.28], [2.227, 10.39, 8.969], [3.469, 4.59, 7.137], [0.676, 8.539, 4.359], [4.762, 8.99, 4.459], [7.845, 5.378, 4.281], [10.083, 5.998, 7.073]]}}, "run_times": ["melt and quench on the learned potential PET-MAD-S 1.6 (with VASP's single points, to correct its pressure), 6 runs (97 to 100 atoms): 5,636 to 7,141 s each on 4 vCPUs (AMD EPYC, Intel Xeon).", "r²SCAN+rVV10 relaxation in VASP, 6 runs (97 to 100 atoms): 301 to 1,081 s each on 16 vCPUs (AMD EPYC).", "r²SCAN response to a field in VASP, 4 runs (99 to 100 atoms): 889 to 1,999 s each on 16 vCPUs (AMD EPYC, Intel Xeon).", "r²SCAN+rVV10 force constants in VASP, 4 runs (99 to 100 atoms): 461 to 961 s each on 16 vCPUs (AMD EPYC, Intel Xeon).", "r²SCAN+rVV10 elastic constants in VASP, 6 runs (97 to 100 atoms): 634 to 1,203 s each on 16 vCPUs (AMD EPYC, Intel Xeon).", "HSE06 levels in VASP, 4 runs (99 to 100 atoms): 193 to 372 s each on 16 vCPUs (AMD EPYC, Intel Xeon).", "r²SCAN optical spectrum in VASP, 4 runs (99 to 100 atoms): 485 to 941 s each on 16 vCPUs (AMD EPYC, Intel Xeon)."]}